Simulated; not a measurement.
{"material": "amorphous Si₈₄Zr₁₆ oxynitride with 57% N", "nominal_atomic_percent": {"N": 34.7, "O": 26.18, "Si": 32.86, "Zr": 6.26}, "how_its_cells_were_made": "The learned potential PET-MAD-S 1.6 cooled 6 melts of about 99 atoms (starting temperature 3500 to 4300 K) at 76 to 94 K/ps, with its pressure corrected to DFT's, to 45% of their starting temperature, and then to 300 K in a few ps. VASP, in r²SCAN+rVV10 without spin, then relaxed each glass's atoms and volume at 0 K. Springs kept the hot anions from pairing. So fast a quench leaves more disorder than a real glass has, and the composition may really crystallise or unmix.", "cell": "Number 2 of 6. One cell's values scatter about the glass's.", "atoms_in_the_cell": {"N": 34, "O": 27, "Si": 33, "Zr": 6}, "structure": {"method": "A learned potential's quench, last relaxed in r²SCAN+rVV10 by our DFT code.", "cubic_cell_side_angstrom": 10.728, "positions_angstrom": {"N": [[9.53, 1.15, 7.7], [1.19, 2.25, 0.97], [0.47, 0.34, 5.47], [1.75, 10.08, 0.5], [0.62, 8.09, 5.98], [3.87, 1.3, 1.62], [2.69, 8.19, 9.03], [3.45, 6.18, 7.8], [1.3, 3.18, 8.33], [8.37, 9.9, 9.41], [3.16, 1.36, 9.86], [1.15, 9.66, 3.41], [2.06, 1.42, 6.95], [5.92, 10.19, 6.65], [6.8, 1.79, 8.24], [0.53, 10.35, 8.65], [7.93, 8.34, 6.0], [8.53, 3.61, 6.78], [4.14, 3.19, 8.03], [2.45, 4.26, 6.08], [5.22, 0.91, 4.04], [0.65, 5.98, 7.87], [4.87, 6.73, 10.11], [7.42, 9.54, 1.43], [2.47, 7.3, 4.3], [6.4, 4.65, 8.4], [1.83, 5.32, 10.05], [5.86, 8.15, 8.24], [9.41, 3.23, 1.48], [10.12, 5.6, 5.38], [9.61, 0.67, 0.16], [10.08, 8.93, 1.29], [10.26, 5.78, 0.98], [8.42, 7.53, 0.12]], "O": [[1.46, 7.63, 1.73], [10.04, 4.08, 9.74], [5.44, 2.86, 10.34], [8.01, 7.64, 3.23], [6.36, 6.89, 1.39], [7.26, 5.66, 5.83], [5.52, 5.75, 3.71], [0.37, 7.92, 9.91], [4.95, 4.83, 5.99], [4.69, 4.95, 1.39], [2.83, 9.82, 5.47], [5.39, 7.52, 5.61], [0.11, 3.01, 5.67], [8.84, 3.41, 4.09], [7.7, 4.85, 0.05], [8.39, 6.19, 8.07], [6.86, 3.94, 2.51], [7.59, 1.53, 2.43], [2.61, 1.55, 4.18], [6.79, 9.87, 4.1], [5.63, 0.28, 10.62], [4.35, 3.37, 3.38], [3.91, 7.4, 1.97], [2.21, 5.3, 2.56], [10.3, 1.05, 2.81], [7.55, 1.32, 5.65], [9.29, 9.77, 4.13]], "Si": [[0.96, 9.18, 1.78], [8.17, 3.04, 2.68], [5.37, 4.46, 2.77], [4.31, 7.46, 8.71], [1.43, 9.21, 9.66], [7.63, 7.86, 1.64], [1.73, 8.72, 4.82], [10.58, 10.65, 3.94], [5.78, 3.13, 8.72], [2.28, 1.0, 0.62], [6.29, 0.33, 5.24], [10.09, 7.4, 0.43], [6.27, 8.52, 6.59], [2.55, 6.89, 2.7], [9.54, 4.0, 5.42], [10.31, 1.75, 1.31], [8.08, 1.97, 7.09], [5.77, 5.99, 5.27], [0.34, 0.54, 7.17], [4.0, 1.81, 3.35], [7.6, 4.94, 7.28], [2.2, 0.57, 5.4], [2.02, 6.56, 8.79], [4.61, 1.56, 0.04], [9.67, 0.28, 9.2], [4.83, 6.52, 1.0], [3.8, 4.63, 7.08], [8.8, 9.81, 0.44], [0.64, 4.61, 8.96], [1.4, 3.1, 6.6], [8.05, 8.81, 4.38], [9.21, 4.56, 0.37], [2.77, 2.26, 8.47]], "Zr": [[1.42, 6.04, 5.67], [1.22, 4.51, 1.08], [6.95, 6.38, 9.72], [9.64, 7.2, 6.65], [6.21, 0.21, 2.24], [6.5, 10.42, 8.79]]}}, "density": {"method": "The volume that VASP's r²SCAN+rVV10 gave after the learned potential's quench.", "known_error": "It was 4% from the measured density (root mean square) in 45 oxide glasses and dense films.", "g_per_cm3": 3.2}, "thermal_conductivity": {"method": "Calculated by the harmonic theory of Allen and Feldman, in r²SCAN+rVV10 without spin, by our plane-wave PAW DFT code. That relaxed the cell's atoms again at its volume, to 0.003 eV/Å, and found its force constants by perturbation theory, at 500 eV and Γ. They were interpolated to 4×4×4 wavevectors, with the long-ranged forces of the Born charges. A mode's diffusivity sums its couplings to the others by the heat flux, and we gave that sum's delta function a Gaussian's standard deviation of 1.6 meV, which is four spacings of the lower half of the modes. The modes have Bose–Einstein statistics, and the structure is frozen at every temperature. Anharmonicity, the long free paths of sound waves, any electrons' heat and a film's interfaces are left out.", "known_error": "It usually reads low, and it failed its check on films. For about 55 bulk oxide glasses at room temperature, it gave a median 0.8 of the measured value, and 0.65 to 1.1 for eight in ten. About a quarter of those were measured as diffusivities, which we multiplied by our own heat capacities. For 19 oxide and nitride films the median was 0.8 too, but that range was 0.5 to 1.6, and it predicted the changes between one laboratory's films no better than assuming none. In–Zn and In–Ga–Zn oxides read 0.45 to 0.75, and no oxide of Hf or Zr could be checked. Other temperatures are nearly unchecked, and the cold values can be much lower still, as Si₃N₄'s was at 100 K.", "at_300_k_w_per_m_k": 1.02, "along_x_y_and_z_at_300_k_w_per_m_k": [1.02, 1.01, 1.04], "by_temperature_w_per_m_k": {"100 K": 0.427, "150 K": 0.646, "200 K": 0.808, "250 K": 0.929, "300 K": 1.02, "400 K": 1.15, "500 K": 1.23, "600 K": 1.28}}, "dielectric_response": {"method": "Perturbation theory in r²SCAN+rVV10 by our DFT code, on a shifted 2×2×2 mesh, with the ions' part from the harmonic modes at Γ. One soft mode can dominate that part in a cell.", "known_error": "These weren't themselves checked against measurements. In 356 oxide cells both constants were a median 2% above those of a method in VASP, whose static constant erred by about 25% against measured oxides. That one was 1.6 to 1.8 times too high for five of nine films with much La or Zr, and only 0.4 to 0.6 of the four highest measured constants, those of Nb₂O₅, SrTa₂O₆, LaLuO₃ and a bismuth borate.", "electronic_dielectric_constant": 3.67, "static_dielectric_constant": 8.62, "mean_born_charges_e": {"N": -2.42, "O": -1.96, "Si": 3.32, "Zr": 4.3}}, "run_times": ["r²SCAN+rVV10 relaxation, perturbation theory with a field and Allen–Feldman sums in our DFT code (100 atoms): 394 s on 16 vCPUs (AMD EPYC)."]}